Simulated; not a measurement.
{"series": "Crystals of M2(NEt2)2(tBu)2Cl2 (NEt2 is CC[N-]CC; tBu is C[C-](C)C)", "what_changes": "the metal M, or the crystal's form", "about": "These values are gathered from the members' own records, and the series may have further members that aren't given here. A pair of members is compared in the methods that have both. The methods disagree on it if two put it in opposite orders, each by more than any stated margin, and it's otherwise too close to tell if one is within that margin. Signs are counted likewise. A percentage is null where the mean size is within the margin. Agreement between methods doesn't show that they're right.", "quantities": [{"quantity": "the static energy of sublimation, in kJ/mol", "methods_and_checks": ["Plane-wave PAW DFT in VASP 6.6.1, at 520 eV, without spin–orbit coupling. rev-vdW-DF2 relaxed the crystal, with its cell and in its starting symmetry unless a mode at Γ proved clearly unstable, and the free molecule. r²SCAN-D4, r²SCAN+rVV10 and, in all but the dearest crystals, PBE0-D4 are single points on those structures. The compound is taken to stay this crystal and to evaporate whole: melting, other crystal forms, the loss of a ligand and decomposition weren't calculated, so a value doesn't show that it can be sublimed. In a check against measurements, rev-vdW-DF2 met our marks for enthalpies and temperatures, but missed our mark for changes between like compounds. They're mostly halides, carbonyls, cyclopentadienyls and β-diketonates, with no amide or alkoxide. Some vibrations, single points and gases' shapes were redone after its first scores. On 69 measured crystals the enthalpy's mean error was 13% in rev-vdW-DF2, 13% in r²SCAN-D4, 19% in r²SCAN+rVV10 and 11% in PBE0-D4, with biases of +8%, +3%, +17% and +3%. Part of that is the measurements', as two of one compound differ by 13% on average, in the 39 that have several. In rev-vdW-DF2 the change between 92 like pairs was off by 14 kJ/mol (81% of its mean size), with the right sign in 40 of the 53 changes of 10 kJ/mol or more. On 29, the kelvins at which a measured pressure is reached were off by 8%, 12%, 8% and 12%, in that order of methods, and the pressures by a mean 1.0, 1.6, 1.0 and 1.7 powers of ten. For the 16 metal-organics, hypothetical packings included, log10 of the calculated pressure over the measured one averaged +1.2, +1.9, +0.1 and +2.4, and 9 M(acac)3's entropies of sublimation were 12 to 20% too high, which r²SCAN+rVV10's high enthalpies offset. Hypothetical packings were off by 24% in 25 enthalpies and 15% in 6 temperatures, in rev-vdW-DF2. The worst temperature, ZrBr4's, was off by -44%."], "members": [{"member": "Al2(NEt2)2(tBu)2Cl2 in P-1, hypothetical, packed as its analogue in COD 4318027", "note": "Free Al2(NEt2)2(tBu)2Cl2 has 1 mode under 15 cm⁻¹ in size. Unless it's only a group's turning, such a mode swings too far in the harmonic model, and each may overstate the pressure two to four times.", "rev-vdW-DF2": 138.8, "r²SCAN-D4": 120.5, "r²SCAN+rVV10": 140.8, "PBE0-D4": 112.5}, {"member": "Ga2(NEt2)2(tBu)2Cl2 in P-1, COD 4318027", "note": "Free Ga2(NEt2)2(tBu)2Cl2 has 1 mode under 15 cm⁻¹ in size. Unless it's only a group's turning, such a mode swings too far in the harmonic model, and each may overstate the pressure two to four times.", "rev-vdW-DF2": 138.6, "r²SCAN-D4": 124.9, "r²SCAN+rVV10": 142.6, "PBE0-D4": 118.5}], "agreement": {"margin": 2.0, "all methods": {"on_each_member's_sign": {"agree": 2, "disagree": 0}, "on_each_pair's_order": {"agree": 0, "disagree": 0, "too_close_to_tell": 1}}, "r²SCAN-D4 against rev-vdW-DF2": {"on_each_member's_sign": {"agree": 2, "disagree": 0}, "on_each_pair's_order": {"agree": 0, "disagree": 0, "too_close_to_tell": 1}, "mean_difference": -16.0, "mean_absolute_difference_as_percent_of_the_mean_size": 11.5, "mean_absolute_difference_in_changes_between_members_as_percent_of_their_mean_size": null}, "r²SCAN+rVV10 against rev-vdW-DF2": {"on_each_member's_sign": {"agree": 2, "disagree": 0}, "on_each_pair's_order": {"agree": 0, "disagree": 0, "too_close_to_tell": 1}, "mean_difference": 3.0, "mean_absolute_difference_as_percent_of_the_mean_size": 2.2, "mean_absolute_difference_in_changes_between_members_as_percent_of_their_mean_size": null}, "PBE0-D4 against rev-vdW-DF2": {"on_each_member's_sign": {"agree": 2, "disagree": 0}, "on_each_pair's_order": {"agree": 0, "disagree": 0, "too_close_to_tell": 1}, "mean_difference": -23.2, "mean_absolute_difference_as_percent_of_the_mean_size": 16.7, "mean_absolute_difference_in_changes_between_members_as_percent_of_their_mean_size": null}}}, {"quantity": "the temperature at which the crystal's vapour pressure is 133 Pa, in K", "methods_and_checks": ["Plane-wave PAW DFT in VASP 6.6.1, at 520 eV, without spin–orbit coupling. rev-vdW-DF2 relaxed the crystal, with its cell and in its starting symmetry unless a mode at Γ proved clearly unstable, and the free molecule. r²SCAN-D4, r²SCAN+rVV10 and, in all but the dearest crystals, PBE0-D4 are single points on those structures. The compound is taken to stay this crystal and to evaporate whole: melting, other crystal forms, the loss of a ligand and decomposition weren't calculated, so a value doesn't show that it can be sublimed. Every method shares rev-vdW-DF2's harmonic vibrations. The crystal has no thermal expansion or disorder, which overstates the entropy of sublimation and the pressure. The gas is ideal, with one conformer and any mirror image. Above its melting point the real pressure is the liquid's, which is lower. In a check against measurements, rev-vdW-DF2 met our marks for enthalpies and temperatures, but missed our mark for changes between like compounds. They're mostly halides, carbonyls, cyclopentadienyls and β-diketonates, with no amide or alkoxide. Some vibrations, single points and gases' shapes were redone after its first scores. On 69 measured crystals the enthalpy's mean error was 13% in rev-vdW-DF2, 13% in r²SCAN-D4, 19% in r²SCAN+rVV10 and 11% in PBE0-D4, with biases of +8%, +3%, +17% and +3%. Part of that is the measurements', as two of one compound differ by 13% on average, in the 39 that have several. In rev-vdW-DF2 the change between 92 like pairs was off by 14 kJ/mol (81% of its mean size), with the right sign in 40 of the 53 changes of 10 kJ/mol or more. On 29, the kelvins at which a measured pressure is reached were off by 8%, 12%, 8% and 12%, in that order of methods, and the pressures by a mean 1.0, 1.6, 1.0 and 1.7 powers of ten. For the 16 metal-organics, hypothetical packings included, log10 of the calculated pressure over the measured one averaged +1.2, +1.9, +0.1 and +2.4, and 9 M(acac)3's entropies of sublimation were 12 to 20% too high, which r²SCAN+rVV10's high enthalpies offset. Hypothetical packings were off by 24% in 25 enthalpies and 15% in 6 temperatures, in rev-vdW-DF2. The worst temperature, ZrBr4's, was off by -44%."], "members": [{"member": "Al2(NEt2)2(tBu)2Cl2 in P-1, hypothetical, packed as its analogue in COD 4318027", "note": "Free Al2(NEt2)2(tBu)2Cl2 has 1 mode under 15 cm⁻¹ in size. Unless it's only a group's turning, such a mode swings too far in the harmonic model, and each may overstate the pressure two to four times.", "rev-vdW-DF2": 472.0, "r²SCAN-D4": 407.0, "r²SCAN+rVV10": 479.0, "PBE0-D4": 379.0}, {"member": "Ga2(NEt2)2(tBu)2Cl2 in P-1, COD 4318027", "note": "Free Ga2(NEt2)2(tBu)2Cl2 has 1 mode under 15 cm⁻¹ in size. Unless it's only a group's turning, such a mode swings too far in the harmonic model, and each may overstate the pressure two to four times.", "rev-vdW-DF2": 468.0, "r²SCAN-D4": 420.0, "r²SCAN+rVV10": 482.0, "PBE0-D4": 398.0}], "agreement": {"margin": 5.0, "all methods": {"on_each_member's_sign": {"agree": 2, "disagree": 0}, "on_each_pair's_order": {"agree": 0, "disagree": 0, "too_close_to_tell": 1}}, "r²SCAN-D4 against rev-vdW-DF2": {"on_each_member's_sign": {"agree": 2, "disagree": 0}, "on_each_pair's_order": {"agree": 0, "disagree": 0, "too_close_to_tell": 1}, "mean_difference": -56.5, "mean_absolute_difference_as_percent_of_the_mean_size": 12.0, "mean_absolute_difference_in_changes_between_members_as_percent_of_their_mean_size": null}, "r²SCAN+rVV10 against rev-vdW-DF2": {"on_each_member's_sign": {"agree": 2, "disagree": 0}, "on_each_pair's_order": {"agree": 0, "disagree": 0, "too_close_to_tell": 1}, "mean_difference": 10.5, "mean_absolute_difference_as_percent_of_the_mean_size": 2.2, "mean_absolute_difference_in_changes_between_members_as_percent_of_their_mean_size": null}, "PBE0-D4 against rev-vdW-DF2": {"on_each_member's_sign": {"agree": 2, "disagree": 0}, "on_each_pair's_order": {"agree": 0, "disagree": 0, "too_close_to_tell": 1}, "mean_difference": -81.5, "mean_absolute_difference_as_percent_of_the_mean_size": 17.3, "mean_absolute_difference_in_changes_between_members_as_percent_of_their_mean_size": null}}}]}